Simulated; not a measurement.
{"formula": "CaMgAgSn2", "space_group": "I-4m2", "property": "plasma frequency and Fermi velocity", "method": {"name": "r²SCAN", "program": "The DFT code and BoltzTraP2 26.3.1", "known_error": "In our tests on 28 metals, its plasma frequencies missed the measured ones by 13% in the median and were mostly too high, most of all in the magnets Fe and FeSn, at 1.7 and 2.6 times the measured."}, "notes": ["BoltzTraP2 interpolated the bands from 161 irreducible k-points. The sums over the Fermi surface are at 300 K, without spin–orbit coupling. The plasma frequency is Drude's, unscreened. All electrons are taken to have one mean free path λ, which isn't calculated. Correlations that make electrons heavier are left out."], "values": {"plasma_frequency_eV": 4.36, "rms_fermi_velocity_1e5_m_per_s": 9.51, "resistivity_times_mean_free_path_1e-16_ohm_m2": 25.4, "lowest_plasma_frequency_eV": 3.61, "highest_plasma_frequency_eV": 4.69, "resistivity_times_mean_free_path_along_best_axis_1e-16_ohm_m2": 22.6, "resistivity_times_mean_free_path_along_worst_axis_1e-16_ohm_m2": 33.9}, "structure": {"cell": {"a": 4.522, "c": 12.377}, "sites": [["Ca", "2a", 0, 0, 0], ["Mg", "2c", 0, 0.5, 0.25], ["Ag", "2d", 0, 0.5, 0.75], ["Sn", "4e", 0, 0, 0.3879]], "relaxed_in": "r²SCAN", "starting_structure": "a calculated one from the Alexandria database"}, "ground_state": {"method": "r²SCAN", "program": "dft", "energy_above_hull_meV_per_atom": 25, "magnetic_order": "none"}, "notes_on_the_results": {"notes": ["The plasma frequency is 4.69 eV in the ab plane and 3.61 along c, with a root mean square of 4.36. On their own k-mesh, these sums have 0.20 states per eV and atom at the Fermi level.", "The resistivity times λ is 22.6 × 10⁻¹⁶ Ω m² in the ab plane and 33.9 along c, with a harmonic mean of 25.4."]}, "run_times": {"this_property": ["r²SCAN single point with band energies, 3 runs (5 atoms, 400 k-points): from 11 s (bands at 65 k-points) to 25 s (bands at 320 k-points) on 4 vCPUs (AMD EPYC), summing to 53 s.", "BoltzTraP2, band interpolation and Boltzmann transport, 2 runs (5 atoms, 3 bands): 9 s (65 irreducible k-points) and 10 s (161 irreducible k-points) on 4 vCPUs (AMD EPYC).", "Together these used 4.8 vCPU-minutes."]}}